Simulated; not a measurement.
{"formula": "Ra2CuO3", "space_group": "Immm", "property": "altermagnetism and spin splitting", "method": {"name": "r²SCAN+U (U = 3 eV on Cu)", "program": "dft", "known_error": "Its classing of a given order agreed with a second analysis for all 137 antiferromagnets in our tests, so it is as sure as the calculated order and structure."}, "notes": ["The values leave out spin–orbit coupling.", "The remaining notes are on the crystal's structure and ground state.", "Nearly all the compounds of Ra from which the hull is built are copies of like elements' compounds, so a missing competing phase is likelier than usual.", "In our tests on ten oxides and oxychlorides of divalent Cu, the gap in r²SCAN with a U missed measured ones by 0.4 eV on average, and was from 1.0 too narrow to 0.4 too wide.", "r²SCAN+U can choose the wrong magnetic order, or give one to a crystal that really has none."], "structure": {"cell": {"a": 3.919, "b": 4.202, "c": 13.456}, "sites": [["Ra", "4i", 0, 0, 0.3549], ["Cu", "2a", 0, 0, 0], ["O", "2d", 0.5, 0, 0.5], ["O", "4i", 0, 0, 0.1434]], "relaxed_in": "r²SCAN+U (U = 3 eV on Cu)", "starting_structure": "a guess, made by putting other elements into another crystal's structure, with its cell estimated from like compounds, by learned potentials and a fit to DFT's volumes"}, "values": {"is_altermagnet": false, "largest_spin_moment_within_a_sphere_μB": 0.48}, "ground_state": {"method": "r²SCAN+U", "program": "dft", "energy_above_hull_meV_per_atom": 0, "magnetic_order": "antiferromagnetic"}, "notes_on_the_results": {"notes": ["In the calculated order, spins are opposed in all of the Cu–Cu pairs at 3.92 Å and in all at 4.20 Å. The real crystal's pattern can be another.", "It isn't an altermagnet, since a translation takes one spin's atoms to the other's, which makes the two spins' bands the same at every k-point. None of the orders that were searched is one."]}}